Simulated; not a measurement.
{"formula": "Cs2UO2Cl4", "space_group": "C2/m", "property": "Seebeck coefficient against doping and temperature", "of": {"carriers": "electrons"}, "method": {"name": "Boltzmann equation at a constant relaxation time, on HSE06's bands with spin–orbit coupling, as our own script fitted them to its levels and r²SCAN's", "program": "The DFT code and BoltzTraP2 26.3.1", "known_error": "In our only tests with gaps over 1 eV in r²SCAN, on three oxides and TiCoSb, whose gaps reach 2.2 eV, it fell short of all 14 measured coefficients, typically by a third."}, "notes": ["BoltzTraP2 interpolated the bands from 55 k-points that symmetry leaves distinct, and misses further points near the edges by about 2 meV.", "Each mass is that of one parabolic band with as many electrons and the same conductivity or Seebeck coefficient.", "While one sign of carrier conducts, the coefficient depends on how the relaxation time changes with energy, and not on its length. The second set of values has scattering in proportion to the density of states, which in doped crystals missed measurements by more, nearly always falling short, and sometimes had the wrong sign.", "The highest power factor is sought among the dopings of 10¹⁷ to 10²¹ per cm³ that give the coefficient the carriers' own sign, and leave the Fermi level within 0.5 eV of the gap.", "Doping only moves the Fermi level in the static crystal's bands, which is crude at 10²¹ per cm³. Phonon drag and polarons are left out, and whether the crystal can be so doped or so heated isn't calculated.", "The remaining notes are on the crystal's structure and ground state.", "Where empty 5f levels set the gap, that in r²SCAN+rVV10 can be far narrower than a hybrid functional's, and we haven't tested it against measurement.", "With spin–orbit coupling a gap in r²SCAN+rVV10 is usually too narrow, so it needn't be nearer the real one than the gap without."], "caution": "Some of these results are doubtful; see the notes after them.", "values": {"net_doping_per_cm3": [1e+18, 1e+19, 1e+20, 1e+21], "seebeck_coefficient_microvolt_per_K": {"300 K": [-766, -568, -368, -161], "600 K": [-774, -576, -376, -169], "900 K": [-782, -583, -384, -178]}, "seebeck_coefficient_with_scattering_by_density_of_states_microvolt_per_K": {"300 K": [-760, -561, -362, -157], "600 K": [-774, -575, -376, -169], "900 K": [-782, -584, -384, -178]}, "seebeck_coefficient_by_axis_microvolt_per_K": {"best conducting": {"300 K": [-767, -569, -370, -162], "600 K": [-774, -576, -377, -169], "900 K": [-782, -583, -384, -177]}, "second": {"300 K": [-741, -543, -343, -136], "600 K": [-763, -565, -366, -159], "900 K": [-777, -578, -379, -174]}, "third": {"300 K": [-809, -610, -411, -200], "600 K": [-797, -598, -399, -190], "900 K": [-800, -602, -402, -196]}}, "conductivity_over_relaxation_time_1e18_per_ohm_m_s": {"300 K": [0.00078, 0.0078, 0.077, 0.68], "600 K": [0.0004, 0.004, 0.039, 0.35], "900 K": [0.00025, 0.0025, 0.025, 0.22]}, "conductivity_over_relaxation_time_by_axis_1e18_per_ohm_m_s": {"best conducting": {"300 K": [0.0021, 0.021, 0.2, 1.8], "600 K": [0.0011, 0.011, 0.1, 0.93], "900 K": [0.00067, 0.0067, 0.066, 0.59]}, "second": {"300 K": [0.00021, 0.0021, 0.021, 0.17], "600 K": [9.4e-05, 0.00094, 0.0093, 0.079], "900 K": [5.7e-05, 0.00057, 0.0057, 0.05]}, "third": {"300 K": [6e-05, 0.0006, 0.006, 0.059], "600 K": [4e-05, 0.0004, 0.0039, 0.036], "900 K": [2.7e-05, 0.00027, 0.0027, 0.025]}}, "fermi_level_above_the_conduction_band_bottom_eV": {"300 K": [-0.2, -0.14, -0.08, -0.02], "600 K": [-0.43, -0.31, -0.19, -0.07], "900 K": [-0.67, -0.49, -0.31, -0.13]}, "conductivity_mass_in_electron_masses": {"300 K": [36, 36, 37, 41], "600 K": [71, 71, 72, 81], "900 K": [110, 110, 110, 130]}, "seebeck_mass_in_electron_masses": {"300 K": [8.3, 8.2, 8.1, 6.7], "600 K": [4.4, 4.4, 4.3, 3.6], "900 K": [3.1, 3.1, 3.1, 2.6]}, "highest_power_factor_over_relaxation_time_1e10_W_per_m_K2_s": {"300 K": 1.9, "600 K": 1.0, "900 K": 0.72}, "doping_at_that_power_factor_per_cm3": {"300 K": 7e+20, "600 K": 7e+20, "900 K": 7e+20}, "seebeck_coefficient_at_that_power_factor_microvolt_per_K": {"300 K": -201, "600 K": -205, "900 K": -207}, "gap_of_these_bands_eV": 3.84}, "structure": {"cell": {"a": 11.818, "b": 7.581, "c": 5.805, "beta": 101.41}, "sites": [["Cs", "4i", 0.3331, 0, 0.6756], ["U", "2a", 0, 0, 0], ["O", "4i", 0.1206, 0, 0.2394], ["Cl", "8j", 0.1009, 0.2543, 0.7945]], "relaxed_in": "r²SCAN+rVV10", "starting_structure": "a measured one from the Crystallography Open Database"}, "ground_state": {"method": "r²SCAN+rVV10", "program": "dft", "energy_above_hull_meV_per_atom": 0, "magnetic_order": "none"}, "notes_on_the_results": {"notes": ["The electrons are so heavy that they may hop rather than move in bands, which the calculation assumes.", "The bands are r²SCAN's, corrected by a fit to HSE06's own levels at 66 k-points. Near the edges the fit misses a point that is left out of it by about 24 meV, on average.", "The bands have a gap of 3.84 eV, against a gap of 2.31 eV in r²SCAN with spin–orbit coupling. HSE06 places f bands only roughly, so these results would be unreliable if the narrow f bands of U lay near a band edge, which this calculation doesn't tell.", "Within 0.3 eV of their bottom, the conduction bands have minima at the zone-boundary point k = (0.5, 0.5, 0) (one valley) and at the zone-boundary point k = (0.5, 0.5, 0) (one valley, 0.20 eV higher). Here k is in the reciprocal axes of the conventional cell. Near the valence band's top the fit misses one of HSE06's own levels by 82 meV. Valleys with a barrier of under 15 meV between them count as one.", "The electrons are so heavy that their band is probably the f band of U, so these values are unreliable.", "The values without an axis are for grains of all orientations side by side. In so low a symmetry the axes are the conductivity's principal ones, which are found anew at each doping and temperature. It can conduct under 5% as well along the third as it does at best, so the coefficient there is of little use."]}, "run_times": {"this_property": ["r²SCAN single point, 2 runs (9 atoms): 7 s (36 k-points) and 21 s (180 k-points) on 4 vCPUs (AMD EPYC).", "r²SCAN single point with band energies, 2 runs (9 atoms, 36 k-points): 22 s (bands at 84 k-points) and 27 s (bands at 26 k-points) on 4 vCPUs.", "r²SCAN+SOC single point with band energies, 4 runs (9 atoms, 36 k-points): from 7 s (bands at 4 k-points) to 15 s (bands at 55 k-points) on 16 vCPUs, summing to 43 s.", "Gaussian-process model of a hybrid's correction to the bands, 5 runs: 1 to 2 s each on 4 vCPUs (AMD EPYC), summing to 9 s.", "HSE06+SOC single point with band energies, 4 runs (9 atoms, 30 k-points, light settings): from 7.1 min to 13 min (both of those: bands at 14 k-points) on 16 vCPUs, summing to 37 min.", "BoltzTraP2, band interpolation and Boltzmann transport (9 atoms, 13 bands, 55 irreducible k-points): 5 s on 4 vCPUs (AMD EPYC).", "BoltzTraP2, band interpolation and search for valleys (9 atoms, 13 bands, 55 irreducible k-points): 2 s on 4 vCPUs (AMD EPYC).", "Together these used 10 vCPU-hours."]}}